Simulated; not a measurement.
{"material": "amorphous Ca₀.₆Sc₀.₄O₁.₂ on GaN", "family": "amorphous insulators on GaN and silicon carbide", "design": {"channel": "GaN", "host": "Ca", "guest": "Sc", "share": 0.4, "nitrogen": 0}, "what": "one cell of amorphous Ca₀.₆Sc₀.₄O₁.₂", "formula": "Ca30Sc20O60", "method": "Quenched from the melt with the learned potential PET-MAD, which also gave the vibrations, and relaxed with its cell in r²SCAN (our DFT code). The gap with vibrations is from one snapshot, so its difference from the gap at rest is noisy. A gap is at Γ. It passes over one filled level for every 20 anions, and up to as many empty ones that are spread over fewer than ten atoms. Our DFT code is version 0.2.0, and VASP is version 6.6.1, in our patched build r10. PET-MAD gives forces in two ways, as the gradient of its energy and by a quicker direct prediction, which needn't agree with it. This cell was quenched with the gradient, and the glasses in the method's own check against measurements with the direct forces. The optical permittivity is from r²SCAN in VASP.", "check_against_measurements": {"summary": "Barriers for holes were compared with 18 photoemission values from three groups, mostly of simple oxides on GaN. A change of insulator within one group's values was 0.63 eV off, against 1.03 eV for predicting no change, but among the metal oxides alone it was hardly better than predicting no change. Barriers for electrons failed the same check (1.6 eV off, no better than no change), and oxynitrides, the interface's own dipole and the other properties are unchecked.", "properties": {"barrier for holes": {"bar": "missed, with an error in a change of 0.63 eV, where 0.5 was allowed and predicting no change gives 1.03", "least_change_taken_as_resolved": "0.65 eV"}}, "failed": {"barrier for electrons": "an error in a change of 1.63 eV, against a bar of 0.50 and 1.60 for predicting no change"}}, "known_limit": "Against 12 measured cases on GaN and SiC, ten of this method's conduction edges were within about 0.8 eV, as often high as low. MgO's was about 3 eV too low, and that of an oxide of Al and Ti 1.5 eV too high. So a change in the barrier for electrons between insulators was no better than predicting none.", "caveats": ["By our own rule, a cell is partly crystallised if its cations' strongest Bragg peak is over half a perfect crystal's. Glassy ones have 0.15 to 0.4 of it, and some lie between.", "The hybrid's gaps of these glasses can miss those of real films by about 2 eV either way. Silica's is 9.9 eV against a measured 8.9 (Afanas'ev and Stesmans, 2000), and MgO's barriers on GaN are 2.3 eV for holes and 0.1 for electrons, against a measured 1.2 and 2.8 (Supardan and colleagues, 2019)."], "quench_ps": 13.8, "partly_crystallised": false, "density_g_cm3": 3.071, "optical_permittivity_zz": 3.446, "gap_ev": {"r2scan": 3.955, "hse06": 4.918, "dielectric_dependent_pbe0": 6.002, "dielectric_dependent_pbe0_with_vibrations": 5.737}, "cations": {"Ca": {"anions_around": 5.5, "median_bond_angstrom": 2.359}, "Sc": {"anions_around": 4.85, "median_bond_angstrom": 2.06}}, "largest_force_left_ev_angstrom": 0.025, "structure_from_learned_potential": {"lattice_angstrom": [[11.802, 0.0, 0.0], [0.0, 11.802, 0.0], [0.0, 0.0, 11.802]], "sites_fractional": [["O", 0.3805, 0.6878, 0.5966], ["Sc", 0.1757, 0.497, 0.4075], ["O", 0.646, 0.0482, 0.811], ["O", 0.2462, 0.1572, 0.5422], ["O", 0.338, 0.8958, 0.2631], ["Sc", 0.0593, 0.5035, 0.6723], ["Ca", 0.8771, 0.6137, 0.8564], ["Sc", 0.6773, 0.4656, 0.0271], ["Ca", 0.9377, 0.8251, 0.0422], ["O", 0.2914, 0.4581, 0.5289], ["Ca", 0.6954, 0.6338, 0.5447], ["O", 0.9298, 0.4151, 0.7403], ["O", 0.2295, 0.7025, 0.0924], ["O", 0.1196, 0.895, 0.4265], ["O", 0.848, 0.4417, 0.9652], ["Sc", 0.3101, 0.7316, 0.2351], ["Ca", 0.4426, 0.6467, 0.9995], ["O", 0.6501, 0.3192, 0.9377], ["Sc", 0.6057, 0.4655, 0.7512], ["O", 0.8221, 0.9805, 0.0142], ["Ca", 0.4364, 0.3786, 0.9594], ["Ca", 0.7863, 0.3331, 0.2856], ["Ca", 0.9947, 0.0774, 0.0004], ["O", 0.3709, 0.9226, 0.5557], ["O", 0.1634, 0.3804, 0.7282], ["O", 0.4653, 0.7097, 0.1775], ["Sc", 0.0609, 0.9722, 0.2925], ["Ca", 0.0475, 0.3366, 0.8876], ["O", 0.2152, 0.3614, 0.3242], ["O", 0.0519, 0.9015, 0.9134], ["Sc", 0.2639, 0.0272, 0.6618], ["Ca", 0.6248, 0.9963, 0.6211], ["O", 0.8115, 0.9703, 0.5846], ["O", 0.1211, 0.2059, 0.9955], ["O", 0.3054, 0.9839, 0.9984], ["Sc", 0.1285, 0.2379, 0.6325], ["O", 0.0623, 0.6394, 0.5494], ["Ca", 0.5712, 0.5704, 0.2571], ["O", 0.5979, 0.5647, 0.9027], ["O", 0.9304, 0.6433, 0.0619], ["Ca", 0.8417, 0.6603, 0.2314], ["O", 0.4979, 0.7882, 0.8798], ["O", 0.4617, 0.3643, 0.7749], ["O", 0.0999, 0.4582, 0.0323], ["Sc", 0.5827, 0.1296, 0.3791], ["Ca", 0.4782, 0.3089, 0.2111], ["Ca", 0.5264, 0.8812, 0.2348], ["Ca", 0.3297, 0.4807, 0.7188], ["O", 0.9901, 0.1925, 0.541], ["O", 0.7592, 0.214, 0.451], ["O", 0.5352, 0.1881, 0.5349], ["Ca", 0.0594, 0.2566, 0.3598], ["O", 0.7501, 0.5007, 0.1826], ["Ca", 0.6229, 0.36, 0.5055], ["Ca", 0.3187, 0.0773, 0.1642], ["O", 0.1827, 0.8694, 0.6765], ["O", 0.578, 0.9824, 0.0733], ["Sc", 0.6361, 0.7207, 0.8057], ["Sc", 0.9371, 0.5636, 0.4439], ["O", 0.2833, 0.6318, 0.3724], ["O", 0.6999, 0.3321, 0.6963], ["Sc", 0.6984, 0.8731, 0.0429], ["Sc", 0.0851, 0.7909, 0.7875], ["Ca", 0.8635, 0.3395, 0.5769], ["Ca", 0.761, 0.8777, 0.3732], ["O", 0.3893, 0.0619, 0.7669], ["O", 0.6403, 0.2189, 0.2431], ["O", 0.075, 0.9104, 0.1375], ["O", 0.602, 0.8039, 0.6454], ["O", 0.072, 0.6071, 0.8132], ["Sc", 0.4251, 0.5593, 0.4798], ["O", 0.7555, 0.7827, 0.9052], ["Ca", 0.8319, 0.9467, 0.7988], ["Sc", 0.8015, 0.3271, 0.8428], ["O", 0.5413, 0.5089, 0.6013], ["O", 0.5221, 0.4671, 0.1039], ["Sc", 0.9525, 0.4752, 0.1149], ["O", 0.1573, 0.1092, 0.279], ["O", 0.4221, 0.1481, 0.3207], ["O", 0.5913, 0.9551, 0.4137], ["Sc", 0.4896, 0.8069, 0.5205], ["Ca", 0.3568, 0.2871, 0.4505], ["O", 0.5464, 0.6836, 0.4182], ["O", 0.7265, 0.5954, 0.7269], ["Ca", 0.9625, 0.826, 0.5487], ["O", 0.9281, 0.7941, 0.731], ["Ca", 0.5385, 0.2014, 0.7318], ["O", 0.8446, 0.716, 0.4324], ["O", 0.9023, 0.0048, 0.3485], ["O", 0.9614, 0.3237, 0.2058], ["O", 0.9979, 0.5518, 0.2937], ["O", 0.3197, 0.5261, 0.911], ["Ca", 0.3574, 0.7996, 0.7495], ["Ca", 0.293, 0.0184, 0.4065], ["Ca", 0.1749, 0.3123, 0.1358], ["Ca", 0.4824, 0.9745, 0.9101], ["O", 0.7869, 0.473, 0.4601], ["Ca", 0.2679, 0.1481, 0.9036], ["O", 0.7255, 0.809, 0.196], ["Sc", 0.1955, 0.8624, 0.0145], ["O", 0.4919, 0.4293, 0.3749], ["O", 0.877, 0.1919, 0.8918], ["Sc", 0.868, 0.0929, 0.4868], ["Sc", 0.178, 0.5964, 0.9585], ["Ca", 0.7016, 0.1335, 0.9967], ["O", 0.1508, 0.1273, 0.7486], ["O", 0.3563, 0.2448, 0.0682], ["Ca", 0.2166, 0.76, 0.5152], ["O", 0.2305, 0.7552, 0.8824], ["O", 0.0363, 0.4218, 0.5063]]}, "structure_after_r2scan": {"lattice_angstrom": [[12.029, 0.061, 0.239], [0.061, 11.662, 0.317], [0.239, 0.317, 11.813]], "sites_fractional": [["O", 0.3774, 0.6913, 0.5855], ["Sc", 0.1834, 0.4971, 0.4131], ["O", 0.6448, 0.0427, 0.801], ["O", 0.2398, 0.1575, 0.556], ["O", 0.3546, 0.8941, 0.2855], ["Sc", 0.062, 0.5066, 0.6674], ["Ca", 0.8766, 0.6289, 0.8554], ["Sc", 0.6754, 0.4636, 0.0262], ["Ca", 0.9536, 0.839, 0.0739], ["O", 0.2879, 0.4599, 0.5377], ["Ca", 0.6918, 0.6337, 0.5407], ["O", 0.9256, 0.4341, 0.7317], ["O", 0.2495, 0.6936, 0.0915], ["O", 0.1175, 0.9026, 0.4345], ["O", 0.8472, 0.4498, 0.963], ["Sc", 0.3179, 0.7377, 0.2347], ["Ca", 0.4369, 0.641, 0.0037], ["O", 0.6545, 0.3205, 0.9382], ["Sc", 0.5983, 0.4612, 0.747], ["O", 0.8352, 0.9728, 0.9822], ["Ca", 0.4456, 0.375, 0.9637], ["Ca", 0.7871, 0.3275, 0.2851], ["Ca", 0.0093, 0.0795, 0.9188], ["O", 0.3839, 0.9357, 0.5655], ["O", 0.153, 0.369, 0.7321], ["O", 0.4714, 0.7125, 0.1727], ["Sc", 0.0671, 0.9772, 0.2943], ["Ca", 0.0348, 0.3597, 0.8976], ["O", 0.2211, 0.3636, 0.3285], ["O", 0.065, 0.8889, 0.927], ["Sc", 0.2727, 0.0265, 0.6739], ["Ca", 0.6164, 0.9899, 0.6171], ["O", 0.8044, 0.9616, 0.5792], ["O", 0.1107, 0.2099, 0.9889], ["O", 0.3109, 0.9839, 0.0068], ["Sc", 0.1169, 0.2255, 0.6491], ["O", 0.0626, 0.6408, 0.5389], ["Ca", 0.5655, 0.5632, 0.2552], ["O", 0.584, 0.5551, 0.8983], ["O", 0.9124, 0.6584, 0.0616], ["Ca", 0.8194, 0.6567, 0.2372], ["O", 0.4879, 0.7822, 0.8733], ["O", 0.4578, 0.3552, 0.7794], ["O", 0.0947, 0.4657, 0.039], ["Sc", 0.5619, 0.1254, 0.3827], ["Ca", 0.4574, 0.3148, 0.2216], ["Ca", 0.541, 0.8732, 0.234], ["Ca", 0.3194, 0.4655, 0.7278], ["O", 0.9886, 0.187, 0.5538], ["O", 0.7741, 0.2225, 0.458], ["O", 0.5338, 0.1864, 0.5369], ["Ca", 0.0629, 0.2634, 0.3714], ["O", 0.7417, 0.4977, 0.1805], ["Ca", 0.6253, 0.3574, 0.4979], ["Ca", 0.3213, 0.0713, 0.1715], ["O", 0.1918, 0.8673, 0.6759], ["O", 0.5926, 0.9764, 0.0611], ["Sc", 0.6238, 0.7107, 0.8012], ["Sc", 0.9374, 0.5672, 0.4376], ["O", 0.2861, 0.6345, 0.3719], ["O", 0.6981, 0.3338, 0.6934], ["Sc", 0.7134, 0.8677, 0.0331], ["Sc", 0.0946, 0.7901, 0.7935], ["Ca", 0.8637, 0.3423, 0.5769], ["Ca", 0.7689, 0.889, 0.3728], ["O", 0.3898, 0.0699, 0.7755], ["O", 0.6243, 0.2364, 0.269], ["O", 0.1053, 0.8891, 0.1588], ["O", 0.5923, 0.7956, 0.6374], ["O", 0.0853, 0.6015, 0.8102], ["Sc", 0.4253, 0.5619, 0.4812], ["O", 0.7374, 0.7776, 0.8908], ["Ca", 0.8166, 0.9288, 0.7833], ["Sc", 0.8008, 0.3487, 0.8334], ["O", 0.54, 0.5064, 0.5968], ["O", 0.52, 0.4648, 0.1067], ["Sc", 0.9502, 0.4894, 0.1225], ["O", 0.1605, 0.1156, 0.2803], ["O", 0.4086, 0.1493, 0.3308], ["O", 0.5923, 0.9499, 0.4113], ["Sc", 0.4892, 0.8127, 0.5081], ["Ca", 0.3547, 0.2886, 0.4647], ["O", 0.5473, 0.6851, 0.4094], ["O", 0.7215, 0.5894, 0.7247], ["Ca", 0.9618, 0.8206, 0.548], ["O", 0.94, 0.7931, 0.7361], ["Ca", 0.5384, 0.1972, 0.729], ["O", 0.845, 0.7208, 0.434], ["O", 0.9099, 0.0138, 0.3483], ["O", 0.9661, 0.3332, 0.2172], ["O", 0.9819, 0.5656, 0.2806], ["O", 0.3212, 0.5159, 0.913], ["Ca", 0.3625, 0.7905, 0.74], ["Ca", 0.2829, 0.0206, 0.4179], ["Ca", 0.1606, 0.3016, 0.1377], ["Ca", 0.4824, 0.9653, 0.9123], ["O", 0.7891, 0.4786, 0.454], ["Ca", 0.2705, 0.1574, 0.9105], ["O", 0.7385, 0.8241, 0.1961], ["Sc", 0.2056, 0.8564, 0.016], ["O", 0.483, 0.43, 0.3803], ["O", 0.8779, 0.2076, 0.8655], ["Sc", 0.8718, 0.0935, 0.4905], ["Sc", 0.1871, 0.5945, 0.9601], ["Ca", 0.7123, 0.126, 0.9613], ["O", 0.1442, 0.1071, 0.767], ["O", 0.348, 0.2442, 0.0728], ["Ca", 0.2151, 0.7587, 0.5126], ["O", 0.237, 0.7518, 0.881], ["O", 0.0383, 0.4237, 0.5014]]}, "run_times": ["r²SCAN and HSE06 on the channel's crystal in our DFT code (4 atoms): 11 s on 16 vCPUs (Intel Xeon).", "melt and quench of the insulator on the channel with PET-MAD, 10 runs (287 atoms): 1,112 to 1,714 s each on 16 vCPUs (AMD EPYC, Intel Xeon).", "r²SCAN relaxation of the stack in our DFT code, 10 runs (377 atoms): 511 to 2,278 s each on 16 vCPUs (Intel Xeon).", "melt, quench and vibrations of the glass with PET-MAD, on its energy's gradient, 6 runs (110 atoms): 3,689 to 4,301 s each on 4 vCPUs (AMD EPYC).", "r²SCAN relaxation of the glass in our DFT code, 6 runs (110 atoms): 99 to 524 s each on 16 vCPUs (AMD EPYC, Intel Xeon).", "levels of the glass in our DFT code, once with HSE06 and twice with dielectric-dependent PBE0, 6 runs (110 atoms): 279 to 791 s each on 16 vCPUs (AMD EPYC, Intel Xeon)."]}